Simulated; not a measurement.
{"formula": "SrScBi3", "space_group": "Pbcm", "property": "relaxed structure and formation energy", "method": {"name": "r²SCAN+rVV10", "program": "dft"}, "notes": ["A learned potential took the relaxation's first steps, and DFT finished it. No distortion of lower symmetry was looked for, except any that an order of spins or orbitals brings, so the crystal may be unstable against one.", "The values with spin–orbit coupling rest on a further run, with no atom moved. All the others leave it out.", "The hull is built from a list of measured and predicted phases of these elements, in the same method. Most of those were relaxed by a learned potential and then loosely by DFT, which in a few left the potential's cell as it was.", "In our tests the cohesive energies of 22 transition metals missed by 0.4 eV per atom on average, and a compound carries its elements' errors in proportion.", "Without spin–orbit coupling, which lowers free atoms of Tl, Pb, Bi and Po, the cohesive energy is too high.", "The states at the Fermi level are averaged over about 0.1 eV.", "A label such as Bi1 counts that element's sites, in the structure's order.", "Our list of phases has no other structure of this formula, so none was compared."], "structure": {"cell": {"a": 14.513, "b": 6.338, "c": 6.85}, "sites": [["Sr", "4d", 0.1855, 0.0126, 0.25], ["Sc", "4c", 0.5921, 0.25, 0], ["Bi", "4c", 0.9936, 0.25, 0], ["Bi", "4d", 0.2771, 0.4982, 0.25], ["Bi", "4d", 0.4285, 0.1402, 0.25]], "relaxed_in": "r²SCAN+rVV10", "before_relaxation": {"source": "a calculated one from the Alexandria database", "space_group": "Pbcm", "cell": {"a": 14.7, "b": 6.396, "c": 6.908}, "sites": [["Sr", "4d", 0.1863, 0.0132, 0.25], ["Sc", "4c", 0.5932, 0.25, 0], ["Bi", "4c", 0.9937, 0.25, 0], ["Bi", "4d", 0.2757, 0.4996, 0.25], ["Bi", "4d", 0.4296, 0.1432, 0.25]]}}, "values": {"formation_energy_eV_per_atom": -0.69, "energy_above_hull_meV_per_atom": 91, "cohesive_energy_eV_per_atom": 3.45, "band_gap_eV": 0.0, "states_at_fermi_level_per_eV_per_atom": 0.43, "unenhanced_sommerfeld_coefficient_mJ_per_K2_per_mol_of_atoms": 1.01, "density_g_per_cm3": 8.01, "volume_Å3_per_atom": 31.51, "magnetic_order": "none", "formation_energy_with_spin_orbit_eV_per_atom": -0.687, "band_gap_with_spin_orbit_eV": 0.0, "states_at_fermi_level_with_spin_orbit_per_eV_per_atom": 0.47, "dimensions_of_bonding": 3, "is_polar": false, "nearest_neighbours_Å": {"Sc–Bi": 3.01, "Bi–Bi": 3.16, "Sr–Bi": 3.35}, "neighbours": {"Sr": "9 Bi at 3.35 to 3.67 Å", "Sc": "6 Bi (4 at 3.01 and 2 at 3.02 Å) and 2 Sc at 3.42 Å", "Bi1": "4 Bi (2 at 3.17 and 2 at 3.42 Å) and 4 Sr (2 at 3.53 and 2 at 3.60 Å)", "Bi2": "2 Sc at 3.01 Å, 1 Bi at 3.16 Å and 4 Sr (1 at 3.35, 1 at 3.52 and 2 at 3.67 Å)", "Bi3": "4 Sc (2 at 3.01 and 2 at 3.02 Å), 1 Bi at 3.16 Å and 1 Sr at 3.62 Å"}, "lowest_mixture_of_other_formulas": [{"formula": "SrBi2", "space_group": "P2_1/m", "share_of_atoms": 0.6, "formation_energy_eV_per_atom": -0.726, "structure_is_by_analogy": true}, {"formula": "ScBi", "space_group": "P6_3/mmc", "share_of_atoms": 0.4, "formation_energy_eV_per_atom": -0.864, "structure_is_from": "our own calculations"}], "energy_above_that_mixture_meV_per_atom": 91}, "notes_on_the_results": {"notes": ["The formation energy is relative to fcc Sr (ferromagnetic in r²SCAN+rVV10, unlike the real metal; the moments lower that metal by about 8 meV per Sr atom), hcp Sc (ferromagnetic in r²SCAN+rVV10, unlike the real metal; the moments lower that metal by about 40 meV per Sc atom) and rhombohedral Bi.", "No lower state came from starting with parallel or opposed spins."], "on_the_method": {"known_error": "On compounds with a large volume per atom in our tests, it missed measured formation enthalpies by 0.06 eV per atom and volumes by 1.7% on average. Its competing phases and elements may have used any of our builds. Put on one zero, their energies agreed within 0.13 meV per atom in nine of ten, but about one magnetic run in fifty ended in another state."}}, "run_times": {"relaxation_and_ground_state": ["The learned potential PET-MAD, first guess at the structure, which DFT may not use (20 atoms): 9 s on 4 vCPUs (AMD EPYC).", "r²SCAN+rVV10 single point (20 atoms, 18 k-points, spin-polarised): 66 s on 4 vCPUs (Intel Xeon).", "r²SCAN+rVV10 single point, 10 runs: from 12 s (20 atoms, 64 k-points, light settings) to 71 s (40 atoms, 32 k-points, spin-polarised, light settings) on 16 vCPUs (Intel Xeon), summing to 6.0 min.", "r²SCAN+rVV10 relaxation (20 atoms, 64 k-points, 6 steps): 44 s on 16 vCPUs (Intel Xeon).", "r²SCAN+rVV10 single point with band energies (20 atoms, 72 k-points, bands at 102 k-points): 63 s on 16 vCPUs (Intel Xeon).", "r²SCAN+rVV10 single point with density of states (20 atoms, 36 k-points, 288-point k-mesh for the density of states): 43 s on 16 vCPUs (Intel Xeon).", "r²SCAN+rVV10+SOC single point with density of states (20 atoms, 36 k-points, 288-point k-mesh for the density of states): 27 min on 16 vCPUs (Intel Xeon).", "Together these used 9.6 vCPU-hours."]}}